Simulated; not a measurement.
{"material": "amorphous Si₂₃Ge₁₄Se₆₃", "family": "selector and phase-change alloys", "design": {"base": "Se", "second": "Ge", "second_percent": 14, "third": "Si", "third_percent": 23, "fourth": null, "fourth_percent": 0}, "nominal_atomic_percent": {"Ge": 14.0, "Se": 63.0, "Si": 23.0}, "method": "One cell of this glass, which learned potentials quenched from the melt and DFT then relaxed. One cell's values scatter about the glass's. The melts were cooled under a load, which was chosen to bring six trial glasses near their measured densities. So fast a quench leaves more disorder than a real glass has, and the composition may really crystallise or unmix. VASP then calculated the cells in r²SCAN+rVV10 at one k-point, without spin. A cell counts as relaxed if no force is over 0.15 eV/Å. A learned potential proposes how the ions follow a strain or a field, and directions in which it slides are pinned. That can leave one cell's modulus a fifth too high. The moduli are Voigt's averages, an upper bound. Neighbours are counted within 0.4 Å of the sum of their covalent radii but not across four-membered rings, and their means are over the atoms. The mean bond length averages each kind of bond's median. The formation energy is from the elements' crystals and molecules, whose runs had their own cutoff and k-meshes, with no correction. The electrons' responses are plain r²SCAN's. The spectrum is of independent electrons on a finer mesh, with the empty bands raised by HSE06's shift. Tauc's line is fitted where α is 100,000 to 400,000 per cm. The index is at 1550 nm, from that spectrum alone. The index leaves out the defects' absorption, below the Tauc gap or under 0.25 eV in r²SCAN. A nearly gapless cell's index can be a fifth from the others'.", "check_against_measurements": {"summary": "Against measurements on chalcogenide films and glasses, this method's mean error, and its root-mean-square error in a change, were: density 3% low and 4% (32 cases, and 1 with no value); Young's modulus 14% low and 20% (32 cases); index 7% high and 11% (18 cases); dielectric constant κ 4% high and 24% (8 cases, and 2 with no value); Tauc gap 22% low and 29% (27 cases). Over amorphous materials of all sorts, they were 1% high and 2% for 50 bond lengths, and 1% high and 13% for 53 coordination numbers. Between like materials the Tauc gap did no better than predicting no change. There were too few cases to judge dielectric constant κ. No formation energy or thermal conductivity was compared.", "properties": {"density": {"bar": "met", "least_change_taken_as_resolved": "10%"}, "Young's modulus": {"bar": "missed, with an error in a change of 20%, against a bar of 13% and 44% for predicting no change", "least_change_taken_as_resolved": "22%"}, "refractive index": {"bar": "missed, with an error in a change of 11%, against a bar of 3.5% and 22% for predicting no change", "least_change_taken_as_resolved": "13%"}, "mean bond length": {"bar": "missed, with an error in a change of 2.7% among films, against a bar of 2% and 22% for predicting no change", "least_change_taken_as_resolved": "4%"}, "mean coordination number": {"bar": "missed, with an error in a change of 13% (15% among films), against a bar of 10% and 69% for predicting no change", "least_change_taken_as_resolved": "17%"}}, "failed": {"Tauc gap, between like materials": "an error in a change of 29%, against a bar of 9% and 24% for predicting no change"}}, "atoms_in_the_cell": {"Ge": 14, "Se": 63, "Si": 23}, "density_g_per_cm3": 3.644, "youngs_modulus_gpa": 14.848, "mean_coordination": 2.72, "mean_bond_length_angstrom": 2.341, "formation_energy_ev_per_atom": -0.333, "static_dielectric_constant": 8.383, "refractive_index": 2.304, "tauc_gap_ev": 2.247, "bulk_modulus_gpa": 12.716, "shear_modulus_gpa": 5.687, "electronic_dielectric_constant": 5.303, "hse06_gap_between_levels_at_gamma_ev": 1.639, "failures": [], "structure_from_the_learned_potential": {"cubic_cell_side_angstrom": 14.443, "positions_angstrom": {"Ge": [[10.549, 11.98, 6.367], [5.188, 5.411, 13.347], [13.702, 4.998, 5.582], [2.668, 8.302, 2.875], [12.79, 3.21, 9.343], [7.425, 8.459, 13.187], [1.064, 9.435, 5.964], [8.735, 0.26, 6.832], [3.562, 4.005, 6.339], [1.89, 3.589, 10.283], [5.882, 9.771, 7.477], [1.248, 4.733, 7.186], [4.947, 10.341, 11.175], [8.192, 8.895, 6.403]], "Se": [[3.342, 2.175, 4.846], [6.218, 0.698, 2.102], [6.681, 1.015, 9.929], [12.467, 2.3, 0.13], [11.673, 12.299, 11.116], [4.899, 3.668, 8.279], [0.734, 11.342, 12.734], [10.423, 3.302, 3.051], [2.886, 9.293, 10.563], [14.284, 4.092, 3.423], [12.579, 6.898, 4.628], [10.045, 6.988, 1.268], [8.967, 12.949, 8.539], [2.853, 5.177, 13.036], [9.231, 10.549, 1.586], [4.798, 7.552, 7.747], [8.689, 2.512, 14.394], [3.635, 0.177, 8.224], [10.154, 14.127, 5.115], [6.557, 0.86, 6.077], [1.879, 7.292, 5.255], [4.837, 5.311, 4.826], [0.908, 13.922, 6.024], [1.614, 8.587, 14.171], [12.209, 3.231, 6.121], [2.761, 10.66, 7.022], [4.07, 12.558, 11.196], [6.184, 6.929, 11.587], [4.039, 13.132, 4.677], [8.669, 7.725, 4.291], [9.999, 1.15, 11.16], [9.522, 9.406, 12.589], [14.382, 0.479, 11.605], [4.009, 1.169, 13.391], [8.386, 11.117, 5.204], [2.911, 5.892, 2.12], [13.645, 9.313, 7.405], [12.525, 14.355, 8.436], [13.987, 5.824, 0.164], [13.438, 7.976, 11.371], [10.339, 8.641, 7.581], [7.096, 13.488, 13.593], [0.751, 12.111, 9.196], [8.429, 4.498, 9.517], [6.28, 5.754, 1.007], [9.981, 14.164, 1.557], [12.613, 9.497, 0.249], [13.52, 13.174, 0.584], [0.67, 2.643, 8.237], [5.583, 9.893, 13.485], [4.903, 8.842, 4.045], [14.066, 4.088, 11.508], [9.313, 5.452, 12.829], [6.823, 9.919, 9.845], [9.651, 2.248, 7.65], [11.723, 10.11, 4.246], [0.824, 10.802, 4.027], [6.011, 3.501, 12.208], [1.672, 6.053, 9.26], [3.591, 12.751, 0.909], [12.464, 5.646, 8.683], [12.969, 0.581, 3.501], [1.424, 1.637, 1.322]], "Si": [[2.358, 0.017, 14.439], [8.618, 2.205, 9.642], [13.539, 13.304, 10.213], [13.932, 7.882, 13.642], [12.484, 2.776, 3.907], [2.104, 11.412, 10.917], [10.37, 9.032, 0.259], [9.508, 9.733, 3.726], [5.24, 14.198, 0.271], [4.257, 7.37, 5.58], [3.041, 0.259, 6.025], [13.724, 0.853, 1.377], [5.498, 1.469, 8.027], [7.552, 5.002, 11.508], [11.976, 8.6, 6.014], [1.778, 6.377, 0.272], [13.962, 6.016, 10.29], [8.181, 6.564, 0.028], [10.712, 13.887, 9.762], [8.013, 0.463, 0.699], [0.546, 13.517, 13.314], [10.486, 1.934, 1.217], [2.133, 12.119, 5.359]]}}, "structure_relaxed_by_dft": {"cubic_cell_side_angstrom": 14.463, "positions_angstrom": {"Ge": [[10.629, 11.672, 6.552], [4.801, 6.223, 12.985], [13.825, 4.939, 5.774], [2.496, 8.26, 2.753], [12.91, 3.127, 9.404], [7.679, 8.498, 12.706], [0.996, 9.392, 5.994], [8.871, 14.458, 6.939], [3.572, 3.962, 6.392], [1.995, 3.873, 10.793], [5.695, 9.669, 7.058], [1.324, 4.638, 7.408], [4.938, 10.503, 10.994], [8.158, 8.597, 6.407]], "Se": [[3.131, 2.186, 4.89], [6.339, 0.629, 2.267], [6.718, 1.014, 9.968], [12.502, 2.355, 0.156], [11.739, 12.571, 11.424], [5.187, 3.535, 8.065], [0.783, 11.327, 12.897], [10.549, 3.346, 3.148], [2.893, 9.345, 10.539], [14.407, 4.128, 3.547], [12.59, 6.757, 4.787], [9.946, 7.033, 1.077], [9.092, 12.899, 8.793], [2.712, 4.679, 13.289], [9.391, 10.637, 1.742], [4.56, 7.56, 7.658], [8.695, 2.565, 0.096], [3.616, 0.169, 8.253], [10.365, 13.828, 5.281], [6.619, 0.225, 6.218], [1.73, 7.268, 5.133], [4.693, 5.262, 4.755], [0.78, 13.95, 6.242], [1.586, 8.304, 13.872], [12.365, 3.109, 6.226], [2.663, 10.68, 7.059], [3.928, 12.661, 11.31], [7.155, 7.543, 10.573], [3.802, 13.208, 4.647], [8.715, 7.634, 4.201], [10.014, 1.338, 11.169], [9.772, 9.686, 12.669], [0.241, 0.472, 11.621], [4.198, 1.233, 13.561], [8.389, 10.953, 5.39], [2.791, 5.893, 2.042], [13.67, 9.173, 7.529], [12.573, 14.405, 8.56], [13.755, 5.825, 0.282], [13.138, 7.887, 11.454], [10.28, 8.355, 7.693], [7.224, 13.493, 13.752], [0.604, 11.981, 9.329], [8.525, 4.508, 9.313], [6.242, 5.943, 0.711], [10.105, 14.243, 1.677], [12.7, 9.484, 0.391], [13.605, 13.257, 0.577], [0.78, 2.59, 8.422], [5.88, 10.021, 13.128], [4.748, 8.776, 3.915], [14.023, 4.107, 11.622], [9.268, 5.363, 12.68], [6.419, 10.692, 9.198], [9.609, 2.113, 7.546], [11.732, 10.035, 4.479], [0.639, 10.863, 4.145], [5.709, 4.244, 11.759], [1.613, 6.136, 9.403], [3.677, 12.785, 0.988], [12.465, 5.564, 8.704], [13.089, 0.605, 3.511], [1.467, 1.709, 1.264]], "Si": [[2.496, 0.053, 0.04], [8.61, 2.251, 9.572], [13.596, 13.38, 10.338], [13.817, 7.825, 13.677], [12.61, 2.792, 3.982], [2.054, 11.407, 11.006], [10.423, 9.119, 0.308], [9.532, 9.681, 3.826], [5.363, 14.209, 0.406], [4.087, 7.319, 5.465], [2.903, 0.292, 6.094], [13.791, 0.913, 1.374], [5.593, 1.28, 7.999], [7.566, 5.356, 11.185], [11.967, 8.432, 6.184], [1.574, 6.144, 0.174], [13.885, 6.008, 10.361], [8.105, 6.633, 14.195], [10.769, 14.01, 9.93], [8.116, 0.474, 0.832], [0.695, 13.536, 13.385], [10.545, 2.0, 1.297], [1.964, 12.175, 5.455]]}}, "run_times": ["melt and quench on a learned NEP in LAMMPS, and an anneal on PET-MAD-S 1.6, 6 runs (100 atoms): 1,162 to 1,249 s each on 4 vCPUs (AMD EPYC).", "r²SCAN+rVV10 relaxation in VASP, 6 runs (100 atoms): 331 to 1,472 s each on 16 vCPUs (AMD EPYC, Intel Xeon).", "r²SCAN response to a field in VASP, 4 runs (100 atoms): 963 to 2,279 s each on 16 vCPUs (AMD EPYC, Intel Xeon).", "r²SCAN+rVV10 force constants in VASP, 4 runs (100 atoms): 412 to 561 s each on 16 vCPUs (AMD EPYC, Intel Xeon).", "r²SCAN+rVV10 elastic constants in VASP, 6 runs (100 atoms): 902 to 1,136 s each on 16 vCPUs (AMD EPYC, Intel Xeon).", "HSE06 levels in VASP, 4 runs (100 atoms): 130 to 223 s each on 16 vCPUs (AMD EPYC, Intel Xeon).", "r²SCAN optical spectrum in VASP, 4 runs (100 atoms): 317 to 668 s each on 16 vCPUs (AMD EPYC, Intel Xeon)."]}